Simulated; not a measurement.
{"formula": "Cs2Te3", "space_group": "Cmc2_1", "property": "point defect", "of": {"defect": "As on Te's site", "site": ["Te", "4a", 0, 0.2808, 0.6539]}, "method": {"name": "DD-RSH-CAM supercell at one k-point, with the atoms held where r²SCAN+rVV10 left them after a search in PBEsol, and corrected for its size", "program": "VASP 6.6.1, with our DFT code for the band gap and the permittivities, our DFT code for the search for higher spins, and pydefect 0.10.1 for the correction", "known_error": "Four deep acceptors' levels were 0.4 to 1.2 eV deeper than measured."}, "notes": ["Only the nearest neighbours are listed, so longer bonds may be left out.", "The remaining notes are on the crystal's structure and ground state.", "Without spin–orbit coupling, a narrow gap in r²SCAN+rVV10 of a compound of Sb, Te, Hg or Tl can be too wide as well as too narrow."], "caution": "Some of these results are doubtful; see the notes after them.", "structure": {"cell": {"a": 8.581, "b": 12.132, "c": 8.567}, "sites": [["Cs", "4a", 0, 0.0802, 0], ["Cs", "4a", 0, 0.4095, 0.2168], ["Te", "4a", 0, 0.2808, 0.6539], ["Te", "8b", 0.2495, 0.3326, 0.8516]], "relaxed_in": "r²SCAN+rVV10", "starting_structure": "a calculated one from the Materials Project"}, "values": {"host_band_gap_eV": 1.41, "stable_charges": [1, 0], "transition_levels": [{"charges": "+1/0", "above_valence_band_eV": null, "below_conduction_band_eV": null}]}, "ground_state": {"method": "r²SCAN+rVV10", "program": "our DFT code", "energy_above_hull_meV_per_atom": 0, "magnetic_order": "none"}, "notes_on_the_results": {"notes": ["Charges from +1 to −1 were calculated, in a supercell of 50 atoms whose images lie 12.1 Å apart. There, at one mean-value k-point, away from Γ, VASP relaxed ten defect structures with PBEsol, and then, with r²SCAN+rVV10, the best at each charge that the defect held. A relaxation stops, often at its first step in the second functional, once it is predicted to gain under 4 meV more in the first or 8 meV in the second, and that gain is counted. One that runs out of steps may have up to 50 meV left. The size correction (after Kumagai and Oba) uses a static permittivity of 6.0 to 14.5 by axis. Of two sites it is on the one that is lowest at a charge of −1, by 0.16 eV in PBEsol. Its other charges were started only there, and on another site its levels may differ.", "VASP then ran DD-RSH-CAM on three of the defect's structures and on the perfect cell, with the atoms held. Those are the states that were stable in r²SCAN or might become so, and the hybrid hasn't tested any other charge. The valence-band top is the perfect cell's highest level, moved by r²SCAN's step from its k-point to the true top, and the gap of 1.4 eV is DD-RSH-CAM's by our DFT code. These values leave out spin–orbit coupling, which narrows the ground state's gap by 0.05 eV. DD-RSH-CAM's share of exact exchange falls from 100% at short range to 13% at long range, which is the inverse of the crystal's electronic permittivity, and is half way between at 0.4 Å.", "As the Fermi level rises through the gap, the defect's charge goes from +1 to 0. No negative state was found to be stable in the gap (though the crossing (0/−1) lies only 0.05 eV inside the conduction band).", "At a charge of 0, with one unpaired electron and 59% of the atoms' spin on one As, it has 2 Te at 2.57 Å, where Te had 2 Te at 2.80 Å. At a charge of +1, it has 2 Te at 2.53 to 2.56 Å, where Te had 2 Te at 2.80 Å, and lies 0.6 Å off the site.", "Where a closed shell's last filled and first empty orbitals lay close in energy and were at least partly localised, our DFT code relaxed it in r²SCAN+rVV10 both without spin and as a triplet. For the charge of +1, where they lay 0.29 eV apart, the triplet puts a hole into the valence band, and so isn't counted as a state of the defect; its total energy is 0.09 eV higher than the closed shell's. With the true, wider gap the defect might hold such a triplet, so the spin at +1 is unsure in r²SCAN+rVV10. For the charge of −1, where they lay 0.40 eV apart, the triplet puts an electron into the conduction band, and so isn't counted as a state of the defect; its total energy is 0.34 eV higher than the closed shell's. Our DFT code then ran DD-RSH-CAM on both spins, each held at its own structure in r²SCAN+rVV10. In DD-RSH-CAM the triplet at +1 puts a carrier into a band. At the closed shell's structure instead, the triplet lies 0.33 eV higher than the closed shell. In DD-RSH-CAM the triplet at −1 puts a carrier into a band. At the closed shell's structure instead, the triplet puts a carrier into a band. No state with opposed spins and no net moment was sought.", "With two or more holes, this defect may have a lower structure than the search found, since the atoms around it can then bond or move in more ways than were tried. So the values that this is likeliest to change aren't given, and the others are for the structures that were found."]}, "run_times": {"this_property": ["Our DFT code, r²SCAN DFPT permittivity and Born charges with their ground state (10 atoms, 60 k-points, 84-point k-mesh for the density and further k-points of its own for the field's response): 3.6 min on 4 vCPUs (AMD EPYC 9R45).", "Our DFT code, RPA@r²SCAN dielectric matrix at one q-point with its ground state (10 atoms, 2 k-points, 1,860 empty bands, 150 eV screening cutoff): 96 s on 16 vCPUs (AMD EPYC).", "Our DFT code, DD-RSH-CAM single point (10 atoms, 48 k-points): 59 s on 32 vCPUs (AMD EPYC).", "Our DFT code, DD-RSH-CAM's screened stand-in single point with band energies (10 atoms, 48 k-points, bands at 3 k-points): 3.0 min on 32 vCPUs (Intel Xeon).", "Our DFT code, r²SCAN single point, 2 runs (10 atoms): 14 s (3×3×3 k-mesh) and 29 s (90 k-points) on 4 vCPUs (AMD EPYC).", "Our DFT code, r²SCAN single point with band energies (10 atoms, 60 k-points, bands at 78 k-points): 23 s on 16 vCPUs (AMD EPYC).", "Our DFT code, r²SCAN single point with band energies (10 atoms, 60 k-points, bands at 17 k-points): 37 s on 4 vCPUs (AMD EPYC).", "Our DFT code, HSE06 single point with band energies (10 atoms, 48 k-points, bands at 3 k-points): 2.4 min on 32 vCPUs (Intel Xeon).", "Our DFT code, r²SCAN single point with band energies (10 atoms, 48 k-points, bands at 4 k-points): 20 s on 4 vCPUs (AMD EPYC).", "Our DFT code, r²SCAN DFPT Γ-point phonons, permittivity and Born charges with their ground state (10 atoms, 60 k-points, 240-point k-mesh for the density and further k-points of its own for the field's response): 5.3 min on 16 vCPUs (Intel Xeon).", "pydefect, finite-size charge corrections, 17 runs: 2 to 4 s each on 4 vCPUs, summing to 43 s.", "Our DFT code, r²SCAN+rVV10 relaxation of a supercell's atoms, to compare its spins, 4 runs (50 atoms, 1 k-point): from 2.8 min (3 steps) to 13 min (spin-polarised, 5 steps) on 4 vCPUs (Intel Xeon), summing to 26 min.", "Our DFT code, DD-RSH-CAM single point of a supercell, to compare its spins, 6 runs (50 atoms, 1 k-point): from 2.4 min to 18 min (spin-polarised) on 4 vCPUs (Intel Xeon), summing to 44 min.", "Its runs, timed or not, include those on the perfect crystal, and the semilocal search for the defect's structures."]}}